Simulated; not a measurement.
{"formula": "Ba4As2Cl", "space_group": "R-3m", "property": "electric field gradients and quadrupole couplings", "method": {"name": "r²SCAN+rVV10", "program": "dft", "known_error": "In our tests on 74 crystals, 83 quadrupole couplings of various elements lay typically 10% from the measured ones, and within 25% four times in five, though small ones can be far off."}, "notes": ["The gradients are for atoms at rest. Vzz is the tensor's principal value of largest size. A coupling is the size of eQVzz/h, for the isotope's tabulated quadrupole moment Q (Stone, IAEA, INDC(NDS)-0833, 2021). A site's number counts its element's sites in the structure's order."], "caution": "Some of these results are doubtful; see the notes after them.", "values": {"sites": {"Ba1": {"Vzz_1e21_V_per_m2": -0.96, "asymmetry": 0.0, "isotope": "137Ba", "quadrupole_coupling_size_MHz": 5.47, "highest_NQR_line_MHz": 2.74}, "Ba2": {"Vzz_1e21_V_per_m2": 5.45, "asymmetry": 0.0, "isotope": "137Ba", "quadrupole_coupling_size_MHz": 31.1, "highest_NQR_line_MHz": 15.5}, "As": {"Vzz_1e21_V_per_m2": 2.83, "asymmetry": 0.0, "isotope": "75As", "quadrupole_coupling_size_MHz": 21.3, "highest_NQR_line_MHz": 10.6}, "Cl": {"Vzz_1e21_V_per_m2": -1.74, "asymmetry": 0.0, "Vzz_axis": "along c", "isotope": "35Cl", "quadrupole_coupling_size_MHz": 3.44, "highest_NQR_line_MHz": 1.72}}}, "structure": {"cell": {"a": 4.725, "c": 46.868}, "sites": [["Ba", "6c", 0, 0, 0.1162], ["Ba", "6c", 0, 0, 0.291], ["As", "6c", 0, 0, 0.4125], ["Cl", "3a", 0, 0, 0]], "relaxed_in": "r²SCAN+rVV10", "starting_structure": "a calculated one from the Alexandria database"}, "ground_state": {"method": "r²SCAN+rVV10", "program": "dft", "energy_above_hull_meV_per_atom": 43, "magnetic_order": "none"}, "notes_on_the_results": {"notes": ["By Löwdin's projections, Cl's p orbital along the axis of Vzz holds 1.83 electrons, and the two across it 1.83 each on average. These counts move charge from anions to cations, so they compare only between sites with like neighbours, and to about 0.03 electron. In our tests an imbalance of under 0.2 electron followed the gradient poorly.", "At Ba1, Ba2 and As, a coarser mesh of k-points may change the gradient by up to a quarter, or by 0.04 × 10²¹ V/m² where it is small."]}, "run_times": {"this_property": ["r²SCAN+rVV10 single point with electric field gradients, 2 runs (7 atoms): 8 s (675 k-points) and 16 s (1,568 k-points) on 16 vCPUs (Intel Xeon).", "r²SCAN+rVV10 single point (7 atoms, 392 k-points): 45 s on 4 vCPUs (Intel Xeon).", "Together these used 9.4 vCPU-minutes."]}}